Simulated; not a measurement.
{"formula": "SnB4S7", "space_group": "Pmn2_1", "property": "relaxed structure and formation energy", "method": {"name": "r²SCAN", "program": "dft", "known_error": "On compounds other than oxides and halides in our tests, it missed measured formation enthalpies by 0.06 eV per atom and volumes by 1.6% on average. Its competing phases and elements may have used any of our builds. Put on one zero, their energies agreed within 0.13 meV per atom in nine of ten, but about one magnetic run in fifty ended in another state."}, "notes": ["A learned potential took the relaxation's first steps, and DFT finished it. No distortion of lower symmetry was looked for, except any that an order of spins or orbitals brings, so the crystal may be unstable against one.", "The values with spin–orbit coupling rest on a further run, with no atom moved. All the others leave it out.", "The hull is built from a list of measured and predicted phases of these elements, in the same method. Most of those were relaxed by a learned potential and then loosely by DFT, which in a few left the potential's cell as it was.", "A label such as B1 counts that element's sites, in the structure's order.", "Our list of phases has no other structure of this formula, so none was compared.", "The gap in r²SCAN is typically 20 to 30% too narrow, by our tests."], "values": {"formation_energy_eV_per_atom": -0.482, "energy_above_hull_meV_per_atom": 16, "cohesive_energy_eV_per_atom": 4.54, "band_gap_eV": 2.5, "gap_is_direct": false, "least_direct_gap_eV": 2.66, "density_g_per_cm3": 3.28, "volume_Å3_per_atom": 16.3, "magnetic_order": "none", "formation_energy_with_spin_orbit_eV_per_atom": -0.479, "band_gap_with_spin_orbit_eV": 2.45, "least_direct_gap_with_spin_orbit_eV": 2.64, "dimensions_of_bonding": 3, "is_polar": true, "nearest_neighbours_Å": {"B–S": 1.89, "Sn–S": 2.69}, "neighbours": {"Sn": "5 S (1 at 2.69, 2 at 2.88 and 2 at 2.89 Å)", "B1 and B2": "4 S at 1.89 to 2.01 Å", "S1, S2 and S3": "2 B at 1.89 to 1.96 Å (113 to 117° apart) and 1 Sn at 2.69 to 2.89 Å", "S4": "3 B (2 at 1.95 and 1 at 2.01 Å)"}, "lowest_mixture_of_other_formulas": [{"formula": "B2S3", "space_group": "Cm", "share_of_atoms": 0.833, "formation_energy_eV_per_atom": -0.5, "structure_is_from": "our own calculations"}, {"formula": "SnS", "space_group": "Pnma", "share_of_atoms": 0.167, "formation_energy_eV_per_atom": -0.488, "structure_is_from": "the Materials Project"}], "energy_above_that_mixture_meV_per_atom": 16}, "structure": {"cell": {"a": 13.354, "b": 5.501, "c": 5.324}, "sites": [["Sn", "2a", 0, 0.1231, 0], ["B", "4b", 0.1255, 0.6624, 0.2742], ["B", "4b", 0.2485, 0.1706, 0.2949], ["S", "2a", 0, 0.8109, 0.3895], ["S", "4b", 0.1277, 0.3321, 0.3823], ["S", "4b", 0.128, 0.7092, 0.9178], ["S", "4b", 0.2388, 0.8371, 0.4182]], "relaxed_in": "r²SCAN", "before_relaxation": {"source": "a calculated one from the Alexandria database", "space_group": "Pmn2_1", "cell": {"a": 13.383, "b": 5.519, "c": 5.337}, "sites": [["Sn", "2a", 0, 0.1258, 0], ["B", "4b", 0.1254, 0.6635, 0.2791], ["B", "4b", 0.2484, 0.1706, 0.2999], ["S", "2a", 0, 0.8113, 0.3945], ["S", "4b", 0.1278, 0.3331, 0.3867], ["S", "4b", 0.128, 0.7098, 0.9227], ["S", "4b", 0.2389, 0.8378, 0.4231]]}}, "notes_on_the_results": {"notes": ["Through its 5 S, Sn shares edges with 2 B, and corners with 6 B. Through its 4 S, B1 shares an edge with 1 Sn, and corners with 1 Sn and 5 B (B–S–B 113 to 117°). Through its 4 S, B2 shares corners with 2 Sn and 6 B (B–S–B 110 to 117°).", "The formation energy is relative to grey Sn, α-rhombohedral B and orthorhombic S₈.", "The relaxed crystal is itself among the listed phases, one from Alexandria.", "No moments survive from a start with parallel spins.", "The band gap is indirect, from the zone-boundary point k = (0, 0.5, 0) to the zone-boundary point k = (0.5, 0.5, 0.5). The least direct gap lies at the zone-boundary point k = (0, 0.5, 0). Here k is in the reciprocal axes of the conventional cell."]}, "run_times": {"relaxation_and_ground_state": ["The learned potential PET-MAD, first guess at the structure, which DFT may not use (24 atoms): 12 s on 4 vCPUs (AMD EPYC).", "r²SCAN single point, 2 runs (24 atoms): 16 s (24 k-points, spin-polarised) and 18 s (18 k-points) on 4 vCPUs (AMD EPYC).", "r²SCAN single point (24 atoms, 100 k-points): 12 s on 16 vCPUs (AMD EPYC).", "r²SCAN relaxation (24 atoms, 24 k-points, 8 steps): 14 s on 16 vCPUs (AMD EPYC).", "r²SCAN single point with band energies (24 atoms, 24 k-points, bands at 40 k-points): 17 s on 16 vCPUs (AMD EPYC).", "r²SCAN single point with band energies (24 atoms, 24 k-points, bands at 8 k-points): 24 s on 4 vCPUs (AMD EPYC).", "r²SCAN+SOC single point with band energies (24 atoms, 18 k-points, bands at 11 k-points): 27 s on 16 vCPUs (AMD EPYC).", "Together these used 23 vCPU-minutes."]}}